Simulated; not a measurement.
{"formula": "Sc2Pt4GaSi3", "space_group": "P-4m2", "property": "electric field gradients and quadrupole couplings", "method": {"name": "r²SCAN", "program": "dft", "known_error": "These runs use's own PAW data, which differ from the ground state's."}, "notes": ["The gradients are for atoms at rest. Vzz is the tensor's principal value of largest size. A coupling is the size of eQVzz/h, for the isotope's tabulated quadrupole moment Q (Stone, IAEA, INDC(NDS)-0833, 2021). A site's number counts its element's sites in the structure's order.", "Spin–orbit coupling is left out, which can move the gradients at and beside Pt. In our tests it moved some heavy elements' by next to nothing, and Bi's in Bi₂Se₃ by over half."], "caution": "Some of these results are doubtful; see the notes after them.", "structure": {"cell": {"a": 3.933, "c": 10.605}, "sites": [["Sc", "2g", 0, 0.5, 0.2421], ["Pt", "1a", 0, 0, 0], ["Pt", "1b", 0.5, 0.5, 0], ["Pt", "2g", 0, 0.5, 0.6443], ["Ga", "1c", 0.5, 0.5, 0.5], ["Si", "1d", 0, 0, 0.5], ["Si", "2g", 0, 0.5, 0.8606]], "relaxed_in": "r²SCAN", "starting_structure": "a calculated one from the Alexandria database"}, "values": {"sites": {"Sc": {"Vzz_1e21_V_per_m2": 2.77, "asymmetry": 0.14, "isotope": "45Sc", "quadrupole_coupling_size_MHz": 14.7, "highest_NQR_line_MHz": 3.15}, "Pt1": {"Vzz_1e21_V_per_m2": -6.36, "asymmetry": 0.0, "Vzz_axis": "along c"}, "Pt2": {"Vzz_1e21_V_per_m2": -6.66, "asymmetry": 0.0, "Vzz_axis": "along c"}, "Pt3": {"Vzz_1e21_V_per_m2": -9.37, "asymmetry": 0.46, "Vzz_axis": "along c (towards a neighbouring Si)"}, "Ga": {"Vzz_1e21_V_per_m2": -3.29, "asymmetry": 0.0, "isotope": "69Ga", "quadrupole_coupling_size_MHz": 13.6, "highest_NQR_line_MHz": 6.8}, "Si1": {"Vzz_1e21_V_per_m2": -0.73, "asymmetry": 0.0}, "Si2": {"Vzz_1e21_V_per_m2": -2.45, "asymmetry": 0.03}}}, "ground_state": {"method": "r²SCAN", "program": "dft", "energy_above_hull_meV_per_atom": 70, "magnetic_order": "none"}, "notes_on_the_results": {"notes": ["By Löwdin's projections in the DFT code, Pt1's d orbitals hold 8.96 electrons, and dxy + dx²−y² − (dxz + dyz)/2 − dz² is −0.05, with z along the axis of Vzz; Pt2's d orbitals hold 8.95 electrons, and dxy + dx²−y² − (dxz + dyz)/2 − dz² is −0.05, with z along the axis of Vzz; Pt3's d orbitals hold 8.99 electrons, and dxy + dx²−y² − (dxz + dyz)/2 − dz² is +0.07, with z along the axis of Vzz. These counts move charge from anions to cations, so they compare only between sites with like neighbours, and to about 0.03 electron. A positive imbalance makes Vzz more positive, but uneven p orbitals, which aren't counted, often outweigh it.", "The gradient at Pt1, Pt2 and Pt3 is what is left of large parts that cancel.", "At Sc, Ga, Si1 and Si2, a coarser mesh of k-points may change the gradient by up to a quarter, or by 0.04 × 10²¹ V/m² where it is small.", "We haven't compared a gradient at Pt1, Pt2 and Pt3 with measurement, so the known error doesn't cover it."]}, "run_times": {"this_property": ["r²SCAN single point with electric field gradients (10 atoms, 2,420 k-points): 72 s on 4 vCPUs (Intel Xeon).", "r²SCAN single point with electric field gradients on a coarser k-mesh as a check (10 atoms, 1,152 k-points): 72 s on 4 vCPUs (Intel Xeon).", "r²SCAN single point (10 atoms, 588 k-points): 34 s on 4 vCPUs (AMD EPYC).", "Together these used 12 vCPU-minutes."]}}